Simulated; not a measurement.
{"formula": "Ca2NiIr4P3", "space_group": "P-4m2", "property": "Bader charges", "method": {"name": "r²SCAN, with Bader's analysis of the density", "program": "our DFT code", "known_error": "In our tests on over 100 crystals, our DFT code's and VASP's mean charges of an element differed by 0.01 e in the median, and by about 0.3 e at most, in perchlorates, where our DFT code's match a calculation with all the electrons."}, "notes": ["Sites are numbered by element in the order of the structure's list, and are given only where an element's atoms differ by 0.05 e or more.", "A Bader charge is not an oxidation state: in a salt it's usually smaller, and in an alloy it also counts how the atoms share the space.", "Our own script averages the atoms' charges, and gives any maximum of the density on a bond between two like atoms of a non-metal or metalloid to those atoms.", "Electrons between the atoms, as in an electride, count as an atom's unless the density has a maximum there.", "The values leave out spin–orbit coupling.", "The remaining notes are on the crystal's structure and ground state.", "r²SCAN can give a metal moments that are too large, or that the real one lacks, and can choose the wrong order."], "values": {"mean_charges_e": {"Ca": 1.41, "Ni": 0.14, "Ir": -0.62, "P": -0.16}, "charges_of_unlike_sites_e": {"Ir1": -0.43, "Ir2": -0.44, "Ir3": -0.81, "P1": -0.23, "P2": -0.12}, "mean_basin_volumes_Å3": {"Ca": 12.0, "Ni": 11.7, "Ir": 19.9, "P": 14.8}}, "structure": {"cell": {"a": 4.066, "c": 9.645}, "sites": [["Ca", "2g", 0, 0.5, 0.2419], ["Ni", "1a", 0, 0, 0], ["Ir", "1c", 0.5, 0.5, 0.5], ["Ir", "1d", 0, 0, 0.5], ["Ir", "2g", 0, 0.5, 0.8707], ["P", "1b", 0.5, 0.5, 0], ["P", "2g", 0, 0.5, 0.6371]], "relaxed_in": "r²SCAN", "starting_structure": "a calculated one from the Alexandria database"}, "ground_state": {"method": "r²SCAN", "program": "our DFT code", "energy_above_hull_meV_per_atom": 46, "magnetic_order": "antiferromagnetic"}, "run_times": {"this_property": ["Our DFT code, r²SCAN single point with Bader charges (20 atoms, 288 k-points, spin-polarised): 59 s on 16 vCPUs (AMD EPYC)."]}}